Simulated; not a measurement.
{"material": "amorphous AlGaO₃ on monolayer WS₂", "family": "amorphous insulators on monolayer channels", "design": {"channel": "WS2", "host": "Al", "guest": "Ga", "share": 0.5, "nitrogen": 0}, "what": "one cell of amorphous AlGaO₃", "formula": "Al25Ga25O75", "method": "Quenched from the melt with the learned potential PET-MAD, which also gave the vibrations, and relaxed with its cell in r²SCAN (our DFT code). The gap with vibrations is from one snapshot, so its difference from the gap at rest is noisy. A gap is at Γ. It passes over one filled level for every 20 anions, and up to as many empty ones that are spread over fewer than ten atoms. The optical permittivity is from r²SCAN in VASP.", "check_against_measurements": {"summary": "This method failed its check, against 20 barriers for holes by photoemission on MoS₂ and WS₂ of one or more layers. A change of insulator was 1.31 eV off (root mean square), where 0.5 was allowed and predicting no change gives 1.28. The values were 1.0 eV off, and the worst, one each of TiO₂ and ZnO, 2.5 eV. Three changes of channel on silica were 0.95 eV off, against 0.57. Six conduction edges by internal photoemission were from 0.4 eV too low to 1.4 eV too high. These figures are from before hydrogen was tethered to the anions in the melt. The channel's gap, which the barrier for electrons subtracts, is unchecked, as are the density, the permittivity and the bonds.", "properties": {}}, "caveats": ["By our own rule, a cell is partly crystallised if its cations' strongest Bragg peak is over half a perfect crystal's. Glassy ones have 0.15 to 0.4 of it, and some lie between.", "The hybrid's gaps of these glasses can miss those of real films by about 2 eV either way. Silica's is 9.9 eV against a measured 8.9 (Afanas'ev and Stesmans, 2000)."], "quench_ps": 14.4, "partly_crystallised": false, "density_g_cm3": 3.98, "optical_permittivity_zz": 2.988, "gap_ev": {"r2scan": 3.43, "hse06": 4.561, "dielectric_dependent_pbe0": 6.157, "dielectric_dependent_pbe0_with_vibrations": 5.914}, "cations": {"Al": {"anions_around": 4.52, "median_bond_angstrom": 1.805}, "Ga": {"anions_around": 4.44, "median_bond_angstrom": 1.869}}, "largest_force_left_ev_angstrom": 0.037, "structure_from_learned_potential": {"lattice_angstrom": [[11.478, 0.0, 0.0], [0.0, 11.478, 0.0], [0.0, 0.0, 11.478]], "sites_fractional": [["O", 0.7415, 0.7385, 0.7062], ["O", 0.547, 0.9939, 0.3052], ["Ga", 0.6638, 0.44, 0.2196], ["O", 0.6742, 0.1563, 0.9343], ["Ga", 0.865, 0.0651, 0.3656], ["O", 0.8771, 0.3347, 0.6305], ["O", 0.8233, 0.6938, 0.4814], ["Al", 0.8108, 0.2017, 0.8747], ["Al", 0.4972, 0.8671, 0.6076], ["O", 0.1144, 0.4104, 0.7083], ["O", 0.9252, 0.1305, 0.4907], ["O", 0.5394, 0.6985, 0.6589], ["Ga", 0.2533, 0.4542, 0.6263], ["Al", 0.4079, 0.6453, 0.6004], ["O", 0.6982, 0.3863, 0.0706], ["Al", 0.5183, 0.3498, 0.74], ["O", 0.349, 0.5887, 0.1243], ["Ga", 0.7555, 0.6612, 0.1303], ["O", 0.6966, 0.1733, 0.5539], ["Al", 0.0496, 0.8448, 0.6247], ["O", 0.7008, 0.7738, 0.236], ["O", 0.9947, 0.4683, 0.931], ["O", 0.5515, 0.188, 0.137], ["Al", 0.471, 0.6893, 0.1322], ["O", 0.8029, 0.3547, 0.86], ["O", 0.8033, 0.9155, 0.3766], ["Al", 0.4054, 0.8365, 0.9092], ["O", 0.8289, 0.1178, 0.7417], ["O", 0.3249, 0.1675, 0.3388], ["O", 0.6024, 0.6036, 0.0923], ["O", 0.1506, 0.8716, 0.1661], ["Al", 0.7876, 0.5484, 0.4211], ["Ga", 0.3439, 0.7672, 0.3741], ["O", 0.9486, 0.7594, 0.2699], ["O", 0.2984, 0.3149, 0.1427], ["O", 0.3198, 0.9168, 0.3197], ["Al", 0.9772, 0.6111, 0.9845], ["Ga", 0.2819, 0.9731, 0.7529], ["O", 0.916, 0.2262, 0.9831], ["O", 0.7029, 0.3934, 0.3763], ["Al", 0.3172, 0.3403, 0.9888], ["O", 0.4655, 0.4107, 0.0487], ["Ga", 0.7839, 0.9548, 0.7291], ["Ga", 0.8225, 0.8853, 0.2032], ["O", 0.503, 0.296, 0.4406], ["O", 0.8422, 0.7899, 0.0717], ["Ga", 0.5996, 0.8378, 0.3364], ["O", 0.0304, 0.8539, 0.4798], ["Ga", 0.4093, 0.0331, 0.3829], ["O", 0.2518, 0.4775, 0.9382], ["Al", 0.631, 0.0877, 0.2126], ["O", 0.3622, 0.3777, 0.7377], ["Al", 0.3881, 0.444, 0.1879], ["Ga", 0.6594, 0.2487, 0.4198], ["O", 0.5091, 0.9669, 0.9525], ["O", 0.8766, 0.5442, 0.6747], ["O", 0.9189, 0.8766, 0.6994], ["O", 0.6063, 0.8259, 0.4939], ["O", 0.059, 0.6949, 0.6822], ["O", 0.7302, 0.1531, 0.3121], ["O", 0.6476, 0.5799, 0.4793], ["Ga", 0.9423, 0.4637, 0.2655], ["Al", 0.8606, 0.3977, 0.0059], ["O", 0.291, 0.9577, 0.914], ["O", 0.9966, 0.9635, 0.9829], ["O", 0.952, 0.3583, 0.1454], ["Al", 0.9085, 0.8026, 0.4117], ["Ga", 0.093, 0.7166, 0.2166], ["O", 0.6241, 0.4122, 0.6508], ["O", 0.2349, 0.1126, 0.7091], ["O", 0.3278, 0.0528, 0.1294], ["Ga", 0.3278, 0.2278, 0.6757], ["Ga", 0.1212, 0.4043, 0.8641], ["O", 0.4085, 0.518, 0.5191], ["Al", 0.5602, 0.2587, 0.0007], ["Al", 0.2638, 0.1761, 0.1939], ["Al", 0.2498, 0.6185, 0.0034], ["O", 0.6772, 0.5522, 0.8574], ["O", 0.9193, 0.4676, 0.429], ["O", 0.4563, 0.0145, 0.5358], ["O", 0.1353, 0.4968, 0.5148], ["Ga", 0.6613, 0.9995, 0.9742], ["O", 0.5164, 0.7299, 0.9162], ["O", 0.3023, 0.425, 0.3279], ["Al", 0.8993, 0.8568, 0.9467], ["Ga", 0.7619, 0.4407, 0.7313], ["O", 0.5166, 0.4693, 0.2755], ["Al", 0.0421, 0.2519, 0.0632], ["Ga", 0.0517, 0.9944, 0.1247], ["O", 0.2692, 0.7223, 0.8892], ["O", 0.3809, 0.7777, 0.5265], ["O", 0.2178, 0.6853, 0.3299], ["Ga", 0.5417, 0.4638, 0.4467], ["O", 0.4148, 0.8797, 0.7425], ["O", 0.7899, 0.5479, 0.2594], ["O", 0.1599, 0.2809, 0.9619], ["O", 0.076, 0.5445, 0.2537], ["O", 0.1829, 0.864, 0.6965], ["O", 0.631, 0.9596, 0.6786], ["O", 0.286, 0.6105, 0.6826], ["O", 0.1065, 0.6558, 0.0583], ["Al", 0.3499, 0.3036, 0.4127], ["Al", 0.1993, 0.7171, 0.7499], ["Al", 0.5986, 0.4827, 0.9765], ["O", 0.9287, 0.013, 0.2246], ["Ga", 0.5734, 0.0957, 0.6205], ["O", 0.5722, 0.3587, 0.8798], ["O", 0.4769, 0.7355, 0.2849], ["O", 0.4071, 0.2179, 0.945], ["O", 0.2763, 0.3036, 0.5431], ["O", 0.7693, 0.9189, 0.8861], ["O", 0.1148, 0.1479, 0.1547], ["O", 0.3863, 0.8116, 0.0804], ["Al", 0.6819, 0.7086, 0.5609], ["Al", 0.8474, 0.1905, 0.6033], ["O", 0.7091, 0.9896, 0.1268], ["O", 0.9402, 0.7203, 0.8831], ["Al", 0.2992, 0.9058, 0.1642], ["Ga", 0.3872, 0.0669, 0.9789], ["Ga", 0.9009, 0.6954, 0.7275], ["Ga", 0.6177, 0.6888, 0.8056], ["Ga", 0.9891, 0.4493, 0.59], ["Ga", 0.1848, 0.5294, 0.3692], ["O", 0.8506, 0.5567, 0.0499], ["O", 0.489, 0.2008, 0.6991]]}, "structure_after_r2scan": {"lattice_angstrom": [[11.257, 0.197, -0.115], [0.197, 11.547, -0.087], [-0.115, -0.087, 11.618]], "sites_fractional": [["O", 0.7418, 0.7309, 0.7026], ["O", 0.55, 0.9968, 0.3042], ["Ga", 0.6651, 0.4384, 0.2156], ["O", 0.6752, 0.1568, 0.9362], ["Ga", 0.8662, 0.0548, 0.3724], ["O", 0.8815, 0.3294, 0.6272], ["O", 0.8201, 0.6871, 0.4751], ["Al", 0.8107, 0.2008, 0.8762], ["Al", 0.495, 0.8711, 0.6084], ["O", 0.116, 0.4104, 0.7061], ["O", 0.9291, 0.1142, 0.4995], ["O", 0.5385, 0.6989, 0.6541], ["Ga", 0.2547, 0.46, 0.6275], ["Al", 0.4024, 0.6524, 0.5991], ["O", 0.6991, 0.3857, 0.0674], ["Al", 0.5196, 0.35, 0.7405], ["O", 0.3451, 0.5906, 0.1281], ["Ga", 0.7521, 0.6607, 0.1289], ["O", 0.698, 0.1741, 0.5526], ["Al", 0.0463, 0.8422, 0.6252], ["O", 0.6967, 0.7778, 0.2261], ["O", 0.9911, 0.4699, 0.9268], ["O", 0.5561, 0.1934, 0.1389], ["Al", 0.4693, 0.6869, 0.1445], ["O", 0.8037, 0.3518, 0.8577], ["O", 0.7956, 0.9095, 0.3752], ["Al", 0.4081, 0.8383, 0.9129], ["O", 0.8287, 0.1179, 0.7441], ["O", 0.3257, 0.1705, 0.3363], ["O", 0.598, 0.6019, 0.0914], ["O", 0.1532, 0.8693, 0.1648], ["Al", 0.7862, 0.5399, 0.4174], ["Ga", 0.3447, 0.773, 0.3769], ["O", 0.9474, 0.7595, 0.2695], ["O", 0.2955, 0.3155, 0.1423], ["O", 0.32, 0.9203, 0.3184], ["Al", 0.972, 0.611, 0.9858], ["Ga", 0.2773, 0.9773, 0.7554], ["O", 0.9175, 0.2261, 0.9841], ["O", 0.709, 0.3902, 0.3682], ["Al", 0.3165, 0.3403, 0.9908], ["O", 0.4629, 0.4091, 0.0518], ["Ga", 0.7826, 0.9581, 0.7322], ["Ga", 0.8269, 0.8802, 0.2012], ["O", 0.5046, 0.3044, 0.4368], ["O", 0.8452, 0.7836, 0.069], ["Ga", 0.6094, 0.8432, 0.3397], ["O", 0.0264, 0.8466, 0.4816], ["Ga", 0.4102, 0.0348, 0.3809], ["O", 0.2505, 0.478, 0.9383], ["Al", 0.6337, 0.0889, 0.2141], ["O", 0.3617, 0.381, 0.7341], ["Al", 0.3841, 0.4444, 0.1884], ["Ga", 0.6644, 0.2525, 0.4203], ["O", 0.5106, 0.9658, 0.9563], ["O", 0.8785, 0.5396, 0.6731], ["O", 0.9145, 0.874, 0.6977], ["O", 0.6032, 0.8236, 0.4944], ["O", 0.0604, 0.6948, 0.683], ["O", 0.7331, 0.1491, 0.3171], ["O", 0.6464, 0.5726, 0.4802], ["Ga", 0.9467, 0.4641, 0.2635], ["Al", 0.8612, 0.3979, 0.0028], ["O", 0.289, 0.959, 0.9149], ["O", 0.9907, 0.9612, 0.9885], ["O", 0.959, 0.3629, 0.1409], ["Al", 0.9049, 0.7947, 0.4114], ["Ga", 0.0953, 0.7168, 0.2163], ["O", 0.6242, 0.41, 0.6542], ["O", 0.2334, 0.1203, 0.7172], ["O", 0.3322, 0.0518, 0.1298], ["Ga", 0.3252, 0.2303, 0.6745], ["Ga", 0.1204, 0.4049, 0.8606], ["O", 0.3994, 0.5287, 0.5122], ["Al", 0.5608, 0.2619, 0.0034], ["Al", 0.2669, 0.1773, 0.1922], ["Al", 0.2483, 0.6188, 0.0038], ["O", 0.6773, 0.5486, 0.8567], ["O", 0.9235, 0.4601, 0.426], ["O", 0.4535, 0.0187, 0.5334], ["O", 0.136, 0.503, 0.5166], ["Ga", 0.6638, 0.0021, 0.9765], ["O", 0.5187, 0.7294, 0.9077], ["O", 0.302, 0.4248, 0.3272], ["Al", 0.8988, 0.8527, 0.9481], ["Ga", 0.7656, 0.438, 0.7299], ["O", 0.5161, 0.4757, 0.2723], ["Al", 0.0467, 0.2537, 0.0606], ["Ga", 0.0507, 0.9957, 0.1272], ["O", 0.2666, 0.7233, 0.8952], ["O", 0.3729, 0.7859, 0.5296], ["O", 0.2198, 0.6884, 0.3325], ["Ga", 0.5321, 0.47, 0.4384], ["O", 0.4145, 0.8843, 0.7423], ["O", 0.7889, 0.5474, 0.258], ["O", 0.1609, 0.2823, 0.9589], ["O", 0.0768, 0.5488, 0.2583], ["O", 0.1775, 0.8666, 0.7037], ["O", 0.63, 0.9619, 0.6749], ["O", 0.2891, 0.6145, 0.6874], ["O", 0.1032, 0.6541, 0.0604], ["Al", 0.3479, 0.3039, 0.4125], ["Al", 0.1994, 0.7207, 0.7562], ["Al", 0.5966, 0.4843, 0.9738], ["O", 0.9335, 0.005, 0.234], ["Ga", 0.5742, 0.0981, 0.6145], ["O", 0.5668, 0.3597, 0.882], ["O", 0.4804, 0.7369, 0.2923], ["O", 0.4079, 0.2169, 0.9468], ["O", 0.2764, 0.3044, 0.5412], ["O", 0.7679, 0.9177, 0.8848], ["O", 0.116, 0.1474, 0.1516], ["O", 0.3931, 0.8108, 0.0826], ["Al", 0.6796, 0.7031, 0.559], ["Al", 0.8514, 0.1853, 0.6066], ["O", 0.7147, 0.9914, 0.1273], ["O", 0.9396, 0.717, 0.8813], ["Al", 0.3029, 0.9065, 0.164], ["Ga", 0.3855, 0.0681, 0.9793], ["Ga", 0.9025, 0.6905, 0.7265], ["Ga", 0.6186, 0.6846, 0.7997], ["Ga", 0.9906, 0.4441, 0.5869], ["Ga", 0.1885, 0.5361, 0.3751], ["O", 0.8474, 0.555, 0.0495], ["O", 0.4906, 0.2028, 0.6976]]}, "run_times": ["r²SCAN and HSE06 on the channel in our DFT code, 2 runs (3 to 12 atoms): 22 to 28 s each on 16 vCPUs (AMD EPYC, Intel Xeon).", "melt, quench and vibrations of the glass with PET-MAD, 6 runs (125 atoms): 2,563 to 3,198 s each on 4 vCPUs (AMD EPYC).", "r²SCAN relaxation of the glass in our DFT code, 6 runs (125 atoms): 83 to 258 s each on 16 vCPUs (AMD EPYC).", "levels of the glass in our DFT code, once with HSE06 and twice with dielectric-dependent PBE0, 6 runs (125 atoms): 264 to 330 s each on 16 vCPUs (AMD EPYC).", "melt and quench of the film with PET-MAD, 16 runs (147 atoms): 2,239 to 4,071 s each on 4 vCPUs (AMD EPYC).", "relaxation of the sheet on the film with PET-MAD and D3, 16 runs (183 atoms): 421 to 1,337 s each on 4 vCPUs (AMD EPYC).", "r²SCAN+rVV10 relaxation of the stack in our DFT code, 16 runs (183 atoms): 69 to 133 s each on 16 vCPUs (AMD EPYC, Intel Xeon)."]}